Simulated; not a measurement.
{"formula": "TiNb3Sn2B2", "space_group": "P3m1", "property": "relaxed structure and formation energy", "method": {"name": "r²SCAN", "program": "our DFT code", "known_error": "On alloys and other crystals with few anions or none in our tests, it missed measured formation enthalpies by 0.05 eV per atom and volumes by 1.5% on average. Its competing phases and elements may have used any of our builds. Put on one zero, their energies agreed within 0.13 meV per atom in nine of ten, but about one magnetic run in fifty ended in another state."}, "notes": ["A learned potential took the relaxation's first steps, and DFT finished it. No distortion of lower symmetry was looked for, except any that an order of spins or orbitals brings, so the crystal may be unstable against one.", "The values with spin–orbit coupling rest on a further run, with no atom moved. All the others leave it out.", "The hull is built from a list of measured and predicted phases of these elements, in the same method. Most of those were relaxed by a learned potential and then loosely by DFT, which in a few left the potential's cell as it was.", "In our tests the cohesive energies of 22 transition metals missed by 0.4 eV per atom on average, and a compound carries its elements' errors in proportion.", "The states at the Fermi level are averaged over about 0.1 eV.", "A label such as Nb1 counts that element's sites, in the structure's order.", "Our list of phases has no other structure of this formula, so none was compared.", "r²SCAN puts grey tin, the reference for Sn, about 0.1 eV per atom too far below white tin, the metal (against the real difference in Mehl et al., arXiv:2010.07168). So a metal's formation energy can be about 0.1 eV too high for each Sn atom, as our fit to measured intermetallics also finds, with a wide scatter. That changes its energy above the hull only where elemental Sn is a competing phase."], "structure": {"cell": {"a": 3.274, "c": 14.012}, "sites": [["Ti", "1a", 0, 0, 0], ["Nb", "1a", 0, 0, 0.3259], ["Nb", "1b", "1/3", "2/3", 0.5024], ["Nb", "1b", "1/3", "2/3", 0.8293], ["Sn", "1a", 0, 0, 0.6655], ["Sn", "1b", "1/3", "2/3", 0.1621], ["B", "1c", "2/3", "1/3", 0.414], ["B", "1c", "2/3", "1/3", 0.9171]], "relaxed_in": "r²SCAN", "before_relaxation": {"source": "a calculated one from the Open Quantum Materials Database", "space_group": "P3m1", "cell": {"a": 3.281, "c": 14.087}, "sites": [["Ti", "1a", 0, 0, 0], ["Nb", "1a", 0, 0, 0.3255], ["Nb", "1b", "1/3", "2/3", 0.5023], ["Nb", "1b", "1/3", "2/3", 0.8301], ["Sn", "1a", 0, 0, 0.6659], ["Sn", "1b", "1/3", "2/3", 0.1611], ["B", "1c", "2/3", "1/3", 0.4137], ["B", "1c", "2/3", "1/3", 0.9178]]}}, "values": {"formation_energy_eV_per_atom": -0.511, "energy_above_hull_meV_per_atom": 49, "cohesive_energy_eV_per_atom": 5.87, "band_gap_eV": 0.0, "states_at_fermi_level_per_eV_per_atom": 0.48, "unenhanced_sommerfeld_coefficient_mJ_per_K2_per_mol_of_atoms": 1.12, "density_g_per_cm3": 7.48, "volume_Å3_per_atom": 16.26, "magnetic_order": "none", "formation_energy_with_spin_orbit_eV_per_atom": -0.511, "band_gap_with_spin_orbit_eV": 0.0, "states_at_fermi_level_with_spin_orbit_per_eV_per_atom": 0.48, "dimensions_of_bonding": 3, "is_polar": true, "nearest_neighbours_Å": {"Ti–B": 2.22, "Nb–B": 2.26, "Ti–Sn": 2.96, "Nb–Sn": 2.97}, "neighbours": {"Ti": "3 B at 2.22 Å, 3 Sn at 2.96 Å, 3 Nb at 3.05 Å and 6 Ti at 3.27 Å", "Nb1 and Nb2": "3 B at 2.26 Å, 3 Sn at 2.97 Å and 9 Nb at 3.11 to 3.27 Å", "Nb3": "3 B at 2.26 Å, 3 Sn at 2.97 Å, 3 Ti at 3.05 Å and 6 Nb at 3.27 Å", "Sn1": "6 Nb at 2.97 Å and 6 Sn at 3.27 Å [anticuboctahedron]", "Sn2": "3 Ti at 2.96 Å, 3 Nb at 2.97 Å and 6 Sn at 3.27 Å [anticuboctahedron]", "B1": "6 Nb at 2.26 Å [BNb₆ octahedron]", "B2": "3 Ti at 2.22 Å and 3 Nb at 2.26 Å [BTi₃Nb₃ octahedron, angles 86 to 95°]"}, "lowest_mixture_of_other_formulas": [{"formula": "NbB", "space_group": "Cmcm", "share_of_atoms": 0.5, "formation_energy_eV_per_atom": -0.851, "structure_is_from": "the Materials Project"}, {"formula": "Nb6Sn5", "space_group": "Immm", "share_of_atoms": 0.229, "formation_energy_eV_per_atom": -0.183, "structure_is_from": "the Materials Project"}, {"formula": "Ti2Sn3", "space_group": "Cmce", "share_of_atoms": 0.156, "formation_energy_eV_per_atom": -0.303, "structure_is_from": "the Materials Project"}, {"formula": "Ti6Sn5", "space_group": "P6_3/mmc", "share_of_atoms": 0.115, "formation_energy_eV_per_atom": -0.397, "structure_is_from": "the Materials Project"}], "energy_above_that_mixture_meV_per_atom": 49}, "repeats": [{"of": "relaxation and ground state", "report": ["VASP relaxed TiNb₃Sn₂B₂ again in r²SCAN, from our DFT code's structure but with its own starting spins, with VASP's own PAW files and energies of the elements. Our DFT code's values are in brackets.", "It has space group P3m1, with a = 3.273 Å (3.274 Å), c = 14.040 Å (14.012 Å), and no atom shifted by more than 0.006 Å within the cell.", "Formation energy: −0.514 eV per atom (−0.511).", "Volume: 16.28 Å³ per atom (16.26).", "Gap: 0.00 eV (0.00)."], "run_times": {"this_calculation": ["The learned potential PET-OMat, finite-difference Hessian to precondition DFT's relaxation, 2 runs (8 atoms): 9 s each on 4 vCPUs."]}}], "notes_on_the_results": {"notes": ["The formation energy is relative to ω-Ti (lower in r²SCAN than its usual form), bcc Nb, grey Sn and α-rhombohedral B.", "No lower state came from starting with parallel or opposed spins."]}, "run_times": {"relaxation_and_ground_state": ["The learned potential PET-MAD, first guess at the structure, which DFT may not use (8 atoms): 20 s on 4 vCPUs (AMD EPYC).", "Our DFT code, r²SCAN single point, 8 runs: from 9 s (8 atoms, 288 k-points, light settings) to 27 s (16 atoms, 144 k-points, spin-polarised, light settings) on 4 vCPUs (AMD EPYC), summing to 2.2 min.", "Our DFT code, r²SCAN single point, 2 runs (16 atoms, spin-polarised, light settings): 16 s (144 k-points) and 19 s (162 k-points) on 16 vCPUs (AMD EPYC).", "Our DFT code, r²SCAN relaxation, 2 runs (8 atoms): 10 s (363 k-points, 5 steps) and 14 s (900 k-points, 4 steps) on 16 vCPUs (AMD EPYC).", "Our DFT code, r²SCAN single point with band energies (8 atoms, 432 k-points, bands at 221 k-points): 10 s on 16 vCPUs (AMD EPYC).", "Our DFT code, r²SCAN single point with density of states (8 atoms, 162 k-points, 1,296-point k-mesh for the density of states): 20 s on 4 vCPUs (AMD EPYC).", "Our DFT code, r²SCAN+SOC single point with density of states (8 atoms, 162 k-points, 1,296-point k-mesh for the density of states): 18 s on 16 vCPUs (AMD EPYC).", "Together these used 35 vCPU-minutes."]}}